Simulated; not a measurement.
{"formula": "FeGe", "space_group": "P6/mmm", "property": "an error bar on a formation energy", "method": {"name": "BEEF-vdW's ensemble, starting from the crystal as relaxed in r²SCAN", "program": "VASP 6.6.1", "settings": {"compare": "elements"}, "run_in": "BEEF-vdW", "as_run": ["Energies in BEEF-vdW, by VASP. Each spread is one standard deviation over its ensemble of functionals, with the structures and densities held.", "The crystal was relaxed again in BEEF-vdW, from its ground state's magnetic order, and its volume grew by 0.7%."], "by_quantity": ["formation energy: BEEF-vdW, with its ensemble's spread"], "in_general": "The crystal, its elements and competing phases are relaxed in BEEF-vdW, which has an ensemble of variants (Wellendorff et al., 2012). All variants are GGAs with the same dispersion, so their spread misses shared errors. Of our 124 nonmagnetic compounds, 65% had a measured enthalpy within one spread. BEEF-vdW's formation enthalpies averaged 0.18 eV per atom too shallow for insulators, 0.12 for carbides, nitrides and borides, and about right for intermetallics. VASP gives the energies, their parts, forces and stresses, and ASE makes the ensemble's members from the parts. Our own scripts step the structures to their minima, take differences between phases, and work out the members' spread and shares."}, "notes": ["Energies in BEEF-vdW, by VASP. Each spread is one standard deviation over its ensemble of functionals, with the structures and densities held.", "It wasn't set against any competing phase.", "All the ensemble's functionals are GGAs, so its spread leaves out what a U or exact exchange would do to d or f electrons with moments. Our 124 test compounds had no moments."], "structure": {"cell": {"a": 4.986, "c": 4.087}, "sites": [["Fe", "3f", 0.5, 0, 0], ["Ge", "1a", 0, 0, 0], ["Ge", "2d", "1/3", "2/3", 0.5]], "relaxed_in": "r²SCAN", "starting_structure": "a calculated one from the Materials Project"}, "values": {"formation_energy_in_BEEF-vdW_in_eV_per_atom": -0.047, "spread_of_the_formation_energy_over_BEEF-vdW's_ensemble_in_eV_per_atom": 0.096}, "notes_on_the_results": {"notes": ["The crystal was relaxed again in BEEF-vdW, from its ground state's magnetic order, and its volume grew by 0.7%.", "Formation energy: −0.047 eV per atom, with a spread of 0.096, from ferromagnetic bcc Fe (space group Im-3m) and Ge (space group Fd-3m)."], "on_the_method": {"uncertainty_of_the_calculation": {"formation energy": "0.1 eV per atom"}}}, "run_times": {"this_calculation": ["VASP, BEEF-vdW single point, 2 runs (12 atoms, spin-polarised): 1.9 min (48 k-points, light settings) and 4.0 min (320 k-points) on 16 vCPUs.", "The learned potential PET-OMat, finite-difference Hessian to precondition DFT's relaxation, 2 runs (12 atoms): 9 s each on 4 vCPUs (AMD EPYC).", "VASP, BEEF-vdW relaxation, 2 runs (12 atoms, spin-polarised): 9.4 min (144 k-points, 3 steps) and 20 min (320 k-points, 8 steps) on 16 vCPUs (Intel Xeon).", "VASP, BEEF-vdW single point with its error ensemble, 3 runs: from 20 s (2 atoms, 13×13×13 k-mesh) to 4.5 min (12 atoms, 320 k-points, spin-polarised) on 16 vCPUs, summing to 5.4 min.", "Together these used 11 vCPU-hours."]}}